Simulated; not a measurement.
{"formula": "Nd3TaO7", "space_group": "C222_1", "property": "surface energy and band edges", "of": {"face": "(0 0 1)", "terminations": ["Nd2O3, with O at 1.61 Å beneath it as cut", "O, with O at 0.13 Å and NdTa at 0.30 Å beneath it as cut"]}, "method": {"name": "r²SCAN on a slab, with HSE06 for the band edges that are marked so", "program": "our DFT code", "known_error": "In our tests on ten faces, ionisation energies were on average 0.4 eV off in HSE06 and 0.8 in r²SCAN, and up to 1.1 and 1.7 too low (MgO), and seven faces' affinities 0.3 and 0.4 eV off on average, and up to 0.9 and 1.2; the surface energy is untested."}, "notes": ["The band edges are the crystal's own, and leave out the face's states in the gap, which either side may hold.", "The cut breaks 14.2 Nd–O (2.39 to 2.48 Å) and 2.4 Ta–O (2.02 Å) bonds per nm², for the two new faces together.", "The slab's two sides differ, so its energy and stress are their means, and any pair of numbers is in the order of the terminations.", "The band edges leave out the 4f levels of Nd, which may really lie in the gap and set the ionisation energy or the affinity.", "The slab is bare and stoichiometric. A learned potential (PET-OMat) chose its cut and starting positions, from which r²SCAN relaxed it, with its middle held. A reconstruction may have been missed.", "The remaining notes are on the crystal's structure and ground state.", "Nd is calculated as trivalent, with its 4f electrons held in the core, so their moment and levels are left out. Its PAW file is pslibrary's, regenerated with an added f projector that was set by agreement with VASP.", "The gap in r²SCAN is usually too narrow, but the 4f levels that are left out, above all Pr's and Tb's, can really lie inside a wide gap, and make the real one narrower still.", "With spin–orbit coupling a gap in r²SCAN is usually too narrow, so it needn't be nearer the real one than the gap without.", "The ground state's values with spin–orbit coupling are our DFT code's without it, plus the changes that VASP finds in r²SCAN, since our DFT code can't add it with our PAW files that hold 4f electrons in the core."], "caution": "Some of these results are doubtful; see the notes after them.", "structure": {"cell": {"a": 7.766, "b": 10.863, "c": 7.665}, "sites": [["Nd", "4a", -0.0335, 0, 0], ["Nd", "8c", 0.2326, 0.2689, 0.2588], ["Ta", "4a", 0.4985, 0, 0], ["O", "4b", 0, 0.1368, 0.25], ["O", "4b", 0, 0.442, 0.25], ["O", "4b", 0, 0.8704, 0.25], ["O", "8c", 0.1735, 0.3744, 0.5396], ["O", "8c", 0.1988, 0.3796, 0.9778]], "relaxed_in": "r²SCAN", "starting_structure": "a measured one from the Crystallography Open Database", "slab": {"atoms": 66, "thickness_A": 23.0, "surface_cell": {"a": 6.68, "b": 6.68, "gamma": 108.9}}}, "values": {"mean_surface_energy_J_per_m2": 1.23, "ionisation_energy_eV": [4.43, 5.99], "electron_affinity_eV": [0.36, 1.92], "ionisation_energy_hse06_eV": [5.09, 6.65], "electron_affinity_hse06_eV": [-0.05, 1.51], "empty_surface_states_below_conduction_bottom_eV": 0.4, "mean_tensile_surface_stress_averaged_over_directions_N_per_m": 0.8, "outer_atoms_move_out_from_slab_middle_A": [{"Nd": -0.2, "O": {"least": -0.14, "greatest": -0.02}}, {"O": 0.23}]}, "ground_state": {"method": "r²SCAN", "program": "our DFT code", "energy_above_hull_meV_per_atom": 0, "magnetic_order_without_4f_moments": "none"}, "notes_on_the_results": {"notes": ["Relaxing moves O atoms by up to 1.5 Å, so the values are of a face that has rearranged, and may no longer end as it was cut.", "The lowest of the face's empty states lies only 0.76 eV under the lower of the two vacuum levels. If it's on that side, it may reach well outside the face.", "The values leave out spin–orbit coupling, which takes the crystal's gap from 4.07 to 3.96 eV, and can move both band edges.", "The remaining notes are on the crystal's structure and ground state.", "The ground state's band edges weren't searched for again with spin–orbit coupling, so its gap with that may be too wide."]}, "run_times": {"this_property": ["The learned potential PET-OMat, first guess at the structure, which DFT may not use (22 atoms): 8 s on 4 vCPUs (Intel Xeon).", "The learned potential PET-OMat, screening and relaxations of candidate slabs, 4 runs: from 1.8 min (at most 128 atoms, 1 face) to 6.7 min (at most 128 atoms, 13 faces) on 16 vCPUs (Intel Xeon), summing to 14 min.", "Our DFT code, r²SCAN relaxation in a fixed cell, 6 runs (cell with vacuum): from 38 s (66 atoms, 9 k-points, 6 steps) to 2.5 min (132 atoms, 6 k-points, 7 steps) on 16 vCPUs, summing to 7.5 min.", "Our DFT code, r²SCAN single point, 9 runs (cell with vacuum): from 16 s (44 atoms, 9 k-points) to 78 s (66 atoms, 9 k-points) on 16 vCPUs, summing to 5.9 min.", "Our DFT code, r²SCAN single point, 5 runs: from 24 s (22 atoms, 36 k-points) to 56 s (44 atoms, 4 k-points, cell with vacuum) on 4 vCPUs (Intel Xeon), summing to 3.5 min.", "Our DFT code, r²SCAN single point with band energies, 3 runs (cell with vacuum): from 46 s (66 atoms, 9 k-points, bands at 20 k-points) to 2.4 min (132 atoms, 6 k-points, bands at 14 k-points) on 16 vCPUs (AMD EPYC), summing to 4.1 min.", "Our DFT code, r²SCAN single point with band energies (22 atoms, 3×3×3 k-mesh, bands at 1 k-point): 18 s on 4 vCPUs (Intel Xeon).", "Our DFT code, HSE06 single point with band energies (22 atoms, 3×3×3 k-mesh, bands at 4 k-points): 2.0 min on 16 vCPUs (AMD EPYC).", "Our DFT code, HSE06 single point (88 atoms, 2 k-points, cell with vacuum): 60 min on 32 vCPUs (Intel Xeon).", "Our DFT code, HSE06 single point, 2 runs (44 atoms, 4 k-points, cell with vacuum): 14 to 18 min each on 16 vCPUs (Intel Xeon).", "Together these used 50 vCPU-hours.", "These runs were for 3 cuts of its faces together."]}}